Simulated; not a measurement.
{"formula": "NaSb5O8", "space_group": "P-1", "property": "relaxed structure and formation energy", "method": {"name": "r²SCAN", "program": "our DFT code", "known_error": "On oxides and halides in our tests, it missed measured formation enthalpies by 0.07 eV per atom and volumes by 1% on average. Its competing phases and elements may have used one too. Put on one zero, their energies agreed within 0.13 meV per atom in nine of ten, but about one magnetic run in fifty ended in another state."}, "notes": ["A learned potential took the relaxation's first steps, and DFT finished it. No distortion of lower symmetry was looked for, except any that an order of spins or orbitals brings, so the crystal may be unstable against one.", "The values with spin–orbit coupling rest on a further run, with no atom moved. All the others leave it out. In our tests on six compounds, our DFT code and VASP differed by 0.01 eV per atom on average in the coupling's effect on the formation energy.", "The hull is built from a list of measured and predicted phases of these elements, in the same method. Most of those were relaxed by a learned potential and then loosely by DFT, which in a few left the potential's cell as it was.", "A label such as Sb1 counts that element's sites, in the structure's order.", "The formation energy is relative to bcc Na, rhombohedral Sb and O₂ molecules.", "Our list of phases has no other structure of this formula, so none was compared.", "The gap in r²SCAN is typically 20 to 30% too narrow, by our tests."], "values": {"formation_energy_eV_per_atom": -1.486, "energy_above_hull_meV_per_atom": 0, "cohesive_energy_eV_per_atom": 4.1, "band_gap_eV": 3.05, "gap_is_direct": false, "least_direct_gap_eV": 3.12, "density_g_per_cm3": 5.21, "volume_Å3_per_atom": 17.31, "magnetic_order": "none", "formation_energy_with_spin_orbit_eV_per_atom": -1.474, "band_gap_with_spin_orbit_eV": 3.04, "least_direct_gap_with_spin_orbit_eV": 3.1, "dimensions_of_bonding": 3, "is_polar": false, "nearest_neighbours_Å": {"Sb–O": 1.95, "Na–O": 2.31}, "neighbours": {"Na": "7 O at 2.31 to 2.89 Å", "Sb1 and Sb3": "4 O at 1.96 to 2.30 Å [SbO₄, all to one side, with angles of 71 to 154°]", "Sb2": "5 O (3 at 1.95 to 2.05 and 2 at 2.56 to 2.66 Å) [SbO₃ trigonal pyramid]", "Sb4": "4 O (3 at 1.96 to 1.99 and 1 at 2.66 Å) [SbO₃ trigonal pyramid; 1 more O at 3.14 Å]", "Sb5": "4 O (1 at 1.97, 2 at 2.00 and 1 at 2.52 Å) [SbO₃ trigonal pyramid]", "O1": "3 Sb (1 at 2.01, 1 at 2.05 and 1 at 2.30 Å) and 1 Na at 2.89 Å", "O2": "2 Sb at 1.95 and 2.10 Å (110° apart) and 2 Na at 2.31 and 2.55 Å", "O3": "4 Sb (1 at 1.98, 1 at 2.26 and 2 at 2.56 to 2.66 Å, the nearest two 104° apart)", "O4, O5 and O8": "2 Sb at 1.96 to 2.02 Å (118 to 137° apart) and 1 Na at 2.43 to 2.54 Å", "O6": "3 Sb (1 at 2.00, 1 at 2.04 and 1 at 2.52 Å, the nearest two 122° apart)", "O7": "3 Sb (1 at 1.98, 1 at 2.06 and 1 at 2.66 Å, the nearest two 141° apart) and 1 Na at 2.72 Å"}, "shortest_distances_of_other_pairs_Å": {"Na–Sb": 3.3, "Sb–Sb": 3.33, "Na–Na": 3.55}, "lowest_mixture_of_other_formulas": [{"formula": "Sb2O3", "space_group": "Fd-3m", "share_of_atoms": 0.536, "formation_energy_eV_per_atom": -1.406, "structure_is_from": "the Materials Project"}, {"formula": "Na2Sb4O7", "space_group": "C2/c", "share_of_atoms": 0.464, "formation_energy_eV_per_atom": -1.57, "structure_is_from": "the Materials Project"}], "energy_above_that_mixture_meV_per_atom": -4}, "measured": ["Measured at an unlisted temperature: a = 7.172 Å, b = 7.291 Å, c = 9.638 Å, α = 73.89°, β = 74.40° and γ = 85.44° (Revue de Chimie Minerale 13, 556, 1976; COD 1542033). The relaxed volume is 3.9% larger. In the measured cell, the relaxed fractional coordinates put every atom within 0.13 Å of its measured place.", "Measured: density 5.36 g/cm³.", "Measured: volume 16.66 Å³/atom (diffraction)."], "structure": {"cell": {"a": 7.274, "b": 7.371, "c": 9.759, "alpha": 74.65, "beta": 73.89, "gamma": 86.58}, "sites": [["Na", "2i", 0.2447, 0.4378, 0.4645], ["Sb", "2i", 0.0369, 0.3949, 0.1645], ["Sb", "2i", 0.0366, 0.8184, 0.2261], ["Sb", "2i", 0.2425, 0.9401, 0.474], ["Sb", "2i", 0.3998, 0.2394, 0.8259], ["Sb", "2i", 0.4784, 0.6949, 0.8401], ["O", "2i", 0.0055, 0.8888, 0.4214], ["O", "2i", 0.041, 0.5485, 0.3167], ["O", "2i", 0.0529, 0.3618, 0.9383], ["O", "2i", 0.2525, 0.1912, 0.6986], ["O", "2i", 0.3091, 0.1898, 0.3365], ["O", "2i", 0.3217, 0.4537, 0.0749], ["O", "2i", 0.3541, 0.7986, 0.3143], ["O", "2i", 0.4387, 0.5142, 0.7337]], "relaxed_in": "r²SCAN", "before_relaxation": {"source": "a measured one from the Crystallography Open Database", "space_group": "P-1", "cell": {"a": 7.172, "b": 7.291, "c": 9.638, "alpha": 73.89, "beta": 74.4, "gamma": 85.44}, "sites": [["Na", "2i", 0.248, 0.439, 0.471], ["Sb", "2i", 0.0384, 0.3987, 0.1685], ["Sb", "2i", 0.0405, 0.828, 0.2196], ["Sb", "2i", 0.2442, 0.9385, 0.4748], ["Sb", "2i", 0.3978, 0.2323, 0.8335], ["Sb", "2i", 0.474, 0.6941, 0.8356], ["O", "2i", 0.009, 0.896, 0.417], ["O", "2i", 0.045, 0.557, 0.318], ["O", "2i", 0.051, 0.357, 0.943], ["O", "2i", 0.249, 0.177, 0.709], ["O", "2i", 0.312, 0.193, 0.343], ["O", "2i", 0.325, 0.456, 0.075], ["O", "2i", 0.357, 0.809, 0.308], ["O", "2i", 0.429, 0.509, 0.732]]}}, "notes_on_the_results": {"notes": ["Through its 7 O, Na shares a face with 1 Sb, edges with 1 Na and 4 Sb, and corners with 5 Sb. Through its 4 to 5 O, each Sb shares a face with 0 to 1 Na, edges with 0 to 1 Na and 1 to 3 Sb, and corners with 0 to 2 Na and 3 to 5 Sb (Sb–O–Sb 109 to 150°).", "No moments survive from a start with parallel spins.", "The band gap is indirect, from Γ to the zone-boundary point k = (0, 0, 0.5). The least direct gap lies at Γ. Here k is in the reciprocal axes of the conventional cell."]}, "run_times": {"relaxation_and_ground_state": ["The learned potential PET-MAD, first guess at the structure, which DFT may not use (28 atoms): 16 s on 4 vCPUs (Intel Xeon).", "Our DFT code, r²SCAN single point, 2 runs (28 atoms): 16 s (24 k-points, spin-polarised) and 30 s (100 k-points) on 16 vCPUs.", "Our DFT code, r²SCAN single point (28 atoms, 18 k-points): 15 s on 4 vCPUs (AMD EPYC).", "Our DFT code, r²SCAN relaxation (28 atoms, 24 k-points, 8 steps): 20 s on 16 vCPUs (AMD EPYC).", "Our DFT code, r²SCAN single point with band energies, 2 runs (28 atoms, 24 k-points): 12 s (bands at 14 k-points) and 26 s (bands at 106 k-points) on 16 vCPUs (AMD EPYC).", "Our DFT code, r²SCAN+SOC single point with band energies (28 atoms, 18 k-points, bands at 12 k-points): 26 s on 16 vCPUs (AMD EPYC).", "Together these used 37 vCPU-minutes."]}}